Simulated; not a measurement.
{"material": "Ag(111) on CoSi₂(111) (fluorite structure)", "family": "metal films on silicides and a germanide", "design": {"metal": "Ag(111)", "substrate": "CoSi2(111)"}, "interface": "Ag(111) on CoSi₂(111) (fluorite structure)", "metal_structure": "fcc", "model": "A clean film on a clean face, at 0 K. It is strained to a common cell with at least six of its atoms to a layer, and never to a smaller one or a multiple of that, even where the two lattices match, so it usually meets the face at many different sites. The work of adhesion is the work to part them, or twice the metal's surface energy if that is less. The contact angle follows from it by the Young–Dupré equation.", "method": "r²SCAN+rVV10 with PAW at 450 eV, in the DFT code. The learned potential PET-MAD searched for the face's reconstruction and the film's placing, and DFT relaxed the lowest that it found, with the ceramic's lower half held and the film's outer layers rigid. There is no dipole correction. Each material's crystal and surface energy, and an insulator's band edges, were calculated once beforehand, and aren't among this design's timed runs.", "check_against_measurements": {"summary": "No measurement of wetting was found for these crystals, so the values are unchecked. On insulating oxides and halides, the same method's changes were 0.73 J/m² off, against 0.84 for predicting none.", "properties": {}}, "work_of_adhesion_J_per_m2": 2.4, "work_to_part_J_per_m2": 2.4, "work_to_part_before_sides_relax_J_per_m2": 2.51, "work_to_part_by_PET_MAD_J_per_m2": 1.56, "contact_angle_degrees": 21, "metal_surface_energy_J_per_m2": 1.24, "ceramic_surface_energy_mean_of_both_faces_J_per_m2": 1.98, "first_layer_above_highest_ceramic_atom_angstrom": 2.13, "first_layer_to_nearest_ceramic_atom": {"Ag–Si": {"least_angstrom": 2.43, "mean_angstrom": 2.58}, "Ag–Co": {"least_angstrom": 2.74, "mean_angstrom": 2.99}}, "in_the_top_angstrom_of_a_cell_of_the_bare_face": "1 Si and 1 Co", "area_angstrom2": 85.4, "film_principal_strains": [-0.0053, -0.0053], "angle_as_laid_between_film_shortest_in_plane_bond_and_face_shortest_repeat_degrees": 10.9, "k_mesh": [3, 3, 1], "crystals": ["CoSi₂ is indexed in Fm-3m, with a = 5.308 Å, as DFT relaxed it. It started from the Crystallography Open Database's entry 1008148, which PET-MAD relaxed first."], "structure_relaxed_by_PET_MAD": {"cell_angstrom": [[-1.877, 9.751, 0.0], [-7.506, -6.501, 0.0], [0.0, 0.0, 27.704]], "elements": ["Si", "Si", "Si", "Si", "Si", "Si", "Si", "Co", "Co", "Co", "Co", "Co", "Co", "Co", "Si", "Si", "Si", "Si", "Si", "Si", "Si", "Si", "Si", "Si", "Si", "Si", "Si", "Si", "Co", "Co", "Co", "Co", "Co", "Co", "Co", "Si", "Si", "Si", "Si", "Si", "Si", "Si", "Si", "Si", "Si", "Si", "Si", "Si", "Si", "Co", "Co", "Co", "Co", "Co", "Co", "Co", "Si", "Si", "Si", "Si", "Si", "Si", "Si", "Ag", "Ag", "Ag", "Ag", "Ag", "Ag", "Ag", "Ag", "Ag", "Ag", "Ag", "Ag", "Ag", "Ag", "Ag", "Ag", "Ag", "Ag", "Ag", "Ag", "Ag", "Ag", "Ag", "Ag", "Ag", "Ag", "Ag", "Ag", "Ag", "Ag", "Ag", "Ag", "Ag", "Ag", "Ag", "Ag", "Ag", "Ag", "Ag", "Ag", "Ag", "Ag", "Ag", "Ag", "Ag", "Ag", "Ag", "Ag"], "positions_angstrom": [[-3.748, 2.173, 5.5], [-1.872, 5.423, 5.5], [-7.501, 2.173, 5.5], [-1.872, -1.078, 5.5], [-7.501, -4.328, 5.5], [-5.625, -1.078, 5.5], [-5.625, 5.423, 5.5], [-5.623, 1.09, 6.154], [-3.746, 4.341, 6.154], [-1.869, 7.591, 6.154], [-3.746, -2.16, 6.154], [-1.869, 1.09, 6.154], [-7.499, -2.16, 6.154], [-7.499, 4.341, 6.154], [-7.498, 0.007, 6.939], [-5.622, 3.257, 6.939], [-3.745, 6.508, 6.939], [-5.622, -3.243, 6.939], [-3.745, 0.007, 6.939], [-1.869, 3.257, 6.939], [-7.498, -6.494, 6.939], [-5.63, 1.084, 8.44], [-3.753, 4.334, 8.44], [-1.876, 7.584, 8.44], [-3.753, -2.167, 8.44], [-1.876, 1.084, 8.44], [-7.506, -2.167, 8.44], [-7.506, 4.334, 8.44], [-7.506, 0.0, 9.237], [-5.63, 3.25, 9.237], [-3.753, 6.501, 9.237], [-5.63, -3.25, 9.237], [-3.753, 0.0, 9.237], [-1.877, 3.25, 9.237], [0.0, 0.0, 9.237], [-3.752, 2.166, 10.017], [-1.874, 5.418, 10.012], [-7.506, 2.168, 9.975], [-1.873, -1.082, 9.987], [-7.503, -4.334, 9.993], [-5.628, -1.083, 10.034], [-5.629, 5.419, 10.019], [-7.504, -0.016, 11.524], [-5.626, 3.249, 11.512], [-3.748, 6.492, 11.514], [-5.62, -3.252, 11.533], [-3.755, -0.002, 11.528], [-1.877, 3.239, 11.512], [-1.873, 9.747, 11.495], [-3.738, 2.157, 12.366], [-1.891, 5.412, 12.347], [-7.501, 2.147, 12.244], [-1.878, -1.084, 12.27], [-7.493, -4.327, 12.287], [-5.626, -1.089, 12.406], [-5.635, 5.401, 12.365], [-5.635, 1.116, 12.875], [-3.759, 4.32, 12.878], [-1.87, 7.617, 12.909], [-3.714, -2.184, 12.858], [-1.825, 1.063, 12.899], [-7.539, -2.17, 12.866], [-7.543, 4.283, 12.905], [-4.121, 5.81, 14.975], [-5.0, 10.712, 15.078], [-5.965, 7.98, 15.231], [-6.812, 5.229, 15.111], [-7.793, 2.464, 14.946], [-6.842, 12.772, 14.928], [-7.82, 10.055, 15.174], [-8.713, 7.418, 15.208], [-2.105, 11.262, 14.978], [-3.19, 8.552, 14.976], [-3.175, 16.039, 15.039], [-4.036, 13.407, 14.914], [-2.83, 6.881, 17.415], [-3.723, 11.764, 17.419], [-4.663, 9.068, 17.48], [-5.607, 6.312, 17.498], [-6.551, 3.58, 17.42], [-5.622, 13.906, 17.393], [-6.559, 11.211, 17.469], [-7.505, 8.494, 17.554], [-8.417, 5.756, 17.483], [-1.861, 9.578, 17.378], [-9.411, 10.655, 17.449], [-2.833, 14.45, 17.467], [-1.558, 7.948, 19.851], [-2.496, 12.823, 19.851], [-3.434, 10.114, 19.851], [-4.373, 7.406, 19.851], [-5.311, 4.697, 19.851], [-4.373, 14.99, 19.851], [-5.311, 12.281, 19.851], [-6.249, 9.573, 19.851], [-7.188, 6.864, 19.851], [-8.126, 4.156, 19.851], [-8.126, 11.74, 19.851], [-9.064, 9.031, 19.851], [-4.06, 5.781, 22.204], [-4.998, 10.656, 22.204], [-5.936, 7.948, 22.204], [-6.875, 5.239, 22.204], [-7.813, 2.53, 22.204], [-6.875, 12.823, 22.204], [-7.813, 10.114, 22.204], [-8.751, 7.406, 22.204], [-2.183, 11.198, 22.204], [-3.122, 8.489, 22.204], [-3.122, 16.073, 22.204], [-4.06, 13.365, 22.204]]}, "structure_relaxed_by_DFT": {"cell_angstrom": [[-1.877, 9.751, 0.0], [-7.506, -6.501, 0.0], [0.0, 0.0, 27.704]], "elements": ["Si", "Si", "Si", "Si", "Si", "Si", "Si", "Co", "Co", "Co", "Co", "Co", "Co", "Co", "Si", "Si", "Si", "Si", "Si", "Si", "Si", "Si", "Si", "Si", "Si", "Si", "Si", "Si", "Co", "Co", "Co", "Co", "Co", "Co", "Co", "Si", "Si", "Si", "Si", "Si", "Si", "Si", "Si", "Si", "Si", "Si", "Si", "Si", "Si", "Co", "Co", "Co", "Co", "Co", "Co", "Co", "Si", "Si", "Si", "Si", "Si", "Si", "Si", "Ag", "Ag", "Ag", "Ag", "Ag", "Ag", "Ag", "Ag", "Ag", "Ag", "Ag", "Ag", "Ag", "Ag", "Ag", "Ag", "Ag", "Ag", "Ag", "Ag", "Ag", "Ag", "Ag", "Ag", "Ag", "Ag", "Ag", "Ag", "Ag", "Ag", "Ag", "Ag", "Ag", "Ag", "Ag", "Ag", "Ag", "Ag", "Ag", "Ag", "Ag", "Ag", "Ag", "Ag", "Ag", "Ag", "Ag", "Ag"], "positions_angstrom": [[-3.748, 2.173, 5.5], [-1.872, 5.423, 5.5], [-7.501, 2.173, 5.5], [-1.872, -1.078, 5.5], [-7.501, -4.328, 5.5], [-5.625, -1.078, 5.5], [-5.625, 5.423, 5.5], [-5.623, 1.09, 6.154], [-3.746, 4.341, 6.154], [-1.869, 7.591, 6.154], [-3.746, -2.16, 6.154], [-1.869, 1.09, 6.154], [-7.499, -2.16, 6.154], [-7.499, 4.341, 6.154], [-7.498, 0.007, 6.939], [-5.622, 3.257, 6.939], [-3.745, 6.508, 6.939], [-5.622, -3.243, 6.939], [-3.745, 0.007, 6.939], [-1.869, 3.257, 6.939], [-7.498, -6.494, 6.939], [-5.63, 1.084, 8.44], [-3.753, 4.334, 8.44], [-1.876, 7.584, 8.44], [-3.753, -2.167, 8.44], [-1.876, 1.084, 8.44], [-7.506, -2.167, 8.44], [-7.506, 4.334, 8.44], [-7.506, 0.0, 9.237], [-5.63, 3.25, 9.237], [-3.753, 6.501, 9.237], [-5.63, -3.25, 9.237], [-3.753, 0.0, 9.237], [-1.877, 3.25, 9.237], [0.0, 0.0, 9.237], [-3.752, 2.166, 10.027], [-1.878, 5.417, 10.019], [-7.505, 2.165, 9.974], [-1.878, -1.082, 9.987], [-7.503, -4.332, 9.994], [-5.629, -1.084, 10.041], [-5.629, 5.417, 10.025], [-7.509, -0.01, 11.507], [-5.627, 3.251, 11.498], [-3.751, 6.496, 11.5], [-5.622, -3.25, 11.509], [-3.759, 0.003, 11.509], [-1.881, 3.246, 11.497], [-1.876, 9.751, 11.487], [-3.738, 2.163, 12.38], [-1.896, 5.419, 12.359], [-7.506, 2.154, 12.254], [-1.879, -1.077, 12.28], [-7.495, -4.324, 12.295], [-5.629, -1.085, 12.41], [-5.635, 5.402, 12.37], [-5.63, 1.116, 12.87], [-3.762, 4.322, 12.878], [-1.874, 7.615, 12.914], [-3.724, -2.187, 12.85], [-1.832, 1.072, 12.895], [-7.541, -2.16, 12.855], [-7.54, 4.29, 12.902], [-4.112, 5.81, 14.975], [-5.006, 10.712, 15.058], [-5.965, 7.984, 15.211], [-6.81, 5.237, 15.094], [-7.798, 2.479, 14.964], [-6.849, 12.778, 14.937], [-7.822, 10.059, 15.162], [-8.715, 7.419, 15.182], [-2.118, 11.258, 14.987], [-3.184, 8.545, 14.999], [-3.174, 16.044, 15.037], [-4.037, 13.403, 14.916], [-2.839, 6.882, 17.384], [-3.72, 11.77, 17.38], [-4.666, 9.077, 17.434], [-5.608, 6.31, 17.446], [-6.549, 3.575, 17.382], [-5.624, 13.905, 17.362], [-6.556, 11.211, 17.424], [-7.509, 8.492, 17.498], [-8.413, 5.758, 17.433], [-1.862, 9.581, 17.362], [-9.416, 10.652, 17.412], [-2.838, 14.453, 17.421], [-1.556, 7.95, 19.769], [-2.495, 12.825, 19.769], [-3.433, 10.116, 19.769], [-4.371, 7.408, 19.769], [-5.31, 4.699, 19.769], [-4.371, 14.992, 19.769], [-5.31, 12.283, 19.769], [-6.248, 9.575, 19.769], [-7.186, 6.866, 19.769], [-8.124, 4.158, 19.769], [-8.124, 11.742, 19.769], [-9.063, 9.033, 19.769], [-4.059, 5.783, 22.122], [-4.997, 10.658, 22.122], [-5.935, 7.95, 22.122], [-6.873, 5.241, 22.122], [-7.812, 2.532, 22.122], [-6.873, 12.825, 22.122], [-7.812, 10.116, 22.122], [-8.75, 7.408, 22.122], [-2.182, 11.2, 22.122], [-3.12, 8.491, 22.122], [-3.12, 16.075, 22.122], [-4.059, 13.367, 22.122]]}, "run_times": ["search of a film's placings with PET-MAD (111 atoms): 76 s on 16 vCPUs (AMD EPYC).", "r²SCAN+rVV10 relaxation of a slab, 5 runs (48 to 111 atoms): 31 to 294 s each on 16 vCPUs (AMD EPYC)."]}